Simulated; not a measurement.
{"formula": "Gd3TaO7", "space_group": "Cmcm", "property": "orbital make-up of the electronic states", "method": {"name": "r²SCAN, with Löwdin's projections of the states", "program": "our DFT code", "known_error": "In our tests on 61 crystals, our DFT code and VASP agreed within 0.05 eV on a centre and 1 point on a share nine times in ten, but another choice of orbitals often changes a share by 10 to 60% of itself, and typically moves a centre by 0.1 eV, or by 0.3 for an early metal's d and 0.7 for a metal's p."}, "notes": ["Our DFT code projects the states on free atoms' orbitals, made orthogonal by Löwdin's method, and our own script averages over energy, so counts and shares are approximate.", "A shell's centre is the mean energy of the middle 80% of its filled states, over all its element's atoms, and its marks are the means around their 10% and 90% points. Its count includes its share of the bonds, so a formally empty shell has one too.", "What a shell has below the lowest energy that is counted, as in the 2s bands of N, O and F, is left out, so its count can be short.", "r²SCAN puts Gd's filled 4f states about 3 eV too high, and its empty ones too low.", "Energies are from the valence-band top, and states are counted down to −12 eV. A shell may have gaps between its marks, so its centre is a mean and needn't be a level. Weight in a distant band can pull a mark far out, and the centre too.", "The shares of the highest filled and the lowest empty state are means over any states that are degenerate with them. Those within 0.3 eV can differ, since a flatter band nearby can outweigh that state.", "The rest of the states lies in shells that aren't named, such as most elements' outer s, or in no orbital, as between the atoms. Most metals' empty p shells aren't projected on, so their neighbours' counts and shares take in part of that weight.", "The d shell of Gd is wide enough to take in part of the neighbours' states, so its weight in the filled states can be too high.", "These states are calculated without spin–orbit coupling, which would split Gd 4f and Ta 5d.", "The remaining notes are on the crystal's structure and ground state.", "In a wide-gap oxide of Ti, V, Nb, Ta, Mo or W, the gap in r²SCAN is typically 0 to 15% below the measured edge of absorption, by our tests.", "r²SCAN can choose the wrong magnetic order, or give one to a crystal that really has none."], "caution": "The crystal's structure or ground state is in some doubt; see the notes after the results.", "values": {"filled_shells": {"Gd 5d": {"electrons_per_atom": 1.1, "centre_eV": -2.68, "lower_mark_eV": -4.2, "upper_mark_eV": -1.2}, "Gd 4f": {"electrons_per_atom": 7.1, "centre_eV": -2.54, "lower_mark_eV": -3.0, "upper_mark_eV": -1.7}, "Ta 5d": {"electrons_per_atom": 2.3, "centre_eV": -4.11, "lower_mark_eV": -5.4, "upper_mark_eV": -2.3}, "O 2p": {"electrons_per_atom": 4.9, "centre_eV": -2.27, "lower_mark_eV": -4.3, "upper_mark_eV": -0.8}}, "shares_within_0.3_eV_of_the_valence_band_top_percent": {"O 2p": 81, "Gd 4f": 14, "Gd 5d": 2, "the rest": 3}, "shares_within_0.3_eV_of_the_conduction_band_bottom_percent": {"Ta 5d": 64, "O 2p": 16, "Gd 4f": 12, "Gd 5d": 6, "the rest": 2}, "shares_of_the_highest_filled_state_percent": {"O 2p": 86, "Gd 4f": 11, "Gd 5d": 1, "the rest": 2}, "shares_of_the_lowest_empty_state_percent": {"Ta 5d": 66, "Gd 4f": 18, "O 2p": 13, "Gd 5d": 3, "the rest": 1}, "other_spins_edge_below_the_valence_band_top_eV": 0.36, "other_spins_edge_above_the_conduction_band_bottom_eV": 0.1, "top_and_bottom_have_opposite_spins": true}, "structure": {"cell": {"a": 10.703, "b": 7.371, "c": 7.545}, "sites": [["Gd", "4a", 0, 0, 0], ["Gd", "8g", 0.2288, 0.2904, 0.25], ["Ta", "4b", 0, 0.5, 0], ["O", "4c", 0, 0.4255, 0.25], ["O", "8g", 0.1317, 0.0221, 0.25], ["O", "16h", 0.128, 0.3094, 0.5353]], "relaxed_in": "r²SCAN", "starting_structure": "a calculated one from the Materials Project"}, "ground_state": {"method": "r²SCAN", "program": "our DFT code", "energy_above_hull_meV_per_atom": 14, "magnetic_order": "ferrimagnetic", "kind_of_order_is_decided_in_this_method": false}, "notes_on_the_results": {"notes": ["The remaining notes are on the crystal's structure and ground state.", "The crystal lies 14 meV per atom above another structure of this formula, one from the Materials Project in space group C222_1.", "The magnetic order is undecided, since the lowest states are too close to rank with confidence.", "The gap depends on the order: in r²SCAN and on the same k-points, another state, with opposed spins and no net moment, has a gap that is 0.25 eV wider."]}, "run_times": {"this_property": ["Our DFT code, r²SCAN single point with density of states (22 atoms, 4×4×4 k-mesh, 648-point k-mesh for the density of states, spin-polarised): 81 s on 16 vCPUs (AMD EPYC)."]}}